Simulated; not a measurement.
{"formula": "RhGaSn3", "space_group": "C2/m", "property": "orbital make-up of the electronic states", "method": {"name": "r²SCAN, with Löwdin's projections of the states", "program": "our DFT code", "known_error": "In our tests on 61 crystals, our DFT code and VASP agreed within 0.05 eV on a centre and 1 point on a share nine times in ten, but another choice of orbitals often changes a share by 10 to 60% of itself, and typically moves a centre by 0.1 eV, or by 0.3 for an early metal's d and 0.7 for a metal's p."}, "notes": ["Our DFT code projects the states on free atoms' orbitals, made orthogonal by Löwdin's method, and our own script averages over energy, so counts and shares are approximate.", "A shell's centre is the mean energy of the middle 80% of its filled states, over all its element's atoms, and its marks are the means around their 10% and 90% points. Its count includes its share of the bonds, so a formally empty shell has one too.", "Energies are from the Fermi level, and states are counted down to −12 eV, or −17 for Ga 4s, Ga 4p, Sn 5s and Sn 5p. A shell may have gaps between its marks, so its centre is a mean and needn't be a level. Weight in a distant band can pull a mark far out, and the centre too.", "Densities of states are of both spins, and are converged to about 5%, except beside narrow peaks and in dips. Those at the Fermi level are averaged over about 0.1 eV, so beside a steep edge they take in its tail.", "The rest of the states lies in shells that aren't named, such as most elements' outer s, or in no orbital, as between the atoms. Most metals' empty p shells aren't projected on, so their neighbours' counts and shares take in part of that weight.", "These states are calculated without spin–orbit coupling, which would split Sn 5p.", "The remaining notes are on the crystal's structure and ground state.", "r²SCAN puts grey tin, the reference for Sn, about 0.1 eV per atom too far below white tin, the metal (against the real difference in Mehl et al., arXiv:2010.07168). So a metal's formation energy can be about 0.1 eV too high for each Sn atom, as our fit to measured intermetallics also finds, with a wide scatter. That changes its energy above the hull only where elemental Sn is a competing phase."], "values": {"filled_shells": {"Rh 4d": {"electrons_per_atom": 8.5, "centre_eV": -2.87, "lower_mark_eV": -5.0, "upper_mark_eV": -1.4}, "Ga 4s": {"electrons_per_atom": 1.2, "centre_eV": -6.08, "lower_mark_eV": -9.6, "upper_mark_eV": -1.4}, "Ga 4p": {"electrons_per_atom": 1.9, "centre_eV": -4.01, "lower_mark_eV": -9.0, "upper_mark_eV": -0.8}, "Sn 5s": {"electrons_per_atom": 1.5, "centre_eV": -6.89, "lower_mark_eV": -10.1, "upper_mark_eV": -2.0}, "Sn 5p": {"electrons_per_atom": 2.4, "centre_eV": -3.31, "lower_mark_eV": -8.2, "upper_mark_eV": -0.6}}, "states_at_the_fermi_level_per_eV_per_atom": 0.34, "mean_states_per_eV_per_atom_in_ranges_from_the_fermi_level": {"−1.5 to 0 eV": 0.51, "−0.3 to 0 eV": 0.37, "0 to 0.3 eV": 0.32, "0 to 1.5 eV": 0.36}, "shares_at_the_fermi_level_percent": {"Sn 5p": 52, "Rh 4d": 16, "Ga 4p": 13, "Sn 5s": 10, "Ga 4s": 5, "the rest": 4}, "states_at_the_fermi_level_per_eV_per_atom_of_its_element": {"Rh 4d": 0.27, "Ga 4s": 0.085, "Ga 4p": 0.22, "Sn 5s": 0.057, "Sn 5p": 0.3}}, "structure": {"cell": {"a": 10.201, "b": 8.471, "c": 6.477, "beta": 127.51}, "sites": [["Rh", "4i", 0.244, 0, 0.12], ["Ga", "4i", 0.0562, 0, 0.2526], ["Sn", "4i", 0.4295, 0, 0.6658], ["Sn", "8j", 0.2041, 0.1923, 0.7364]], "relaxed_in": "r²SCAN", "starting_structure": "a calculated one from the Alexandria database"}, "ground_state": {"method": "r²SCAN", "program": "our DFT code", "energy_above_hull_meV_per_atom": 122, "magnetic_order": "none"}, "notes_on_the_results": {"notes": ["Within 1.5 eV of the Fermi level the density of states, per eV and atom and averaged over about 0.1 eV, is highest (0.64) at −1.15 eV. Within 1.5 eV of the Fermi level it is lowest (0.27) at +0.65 eV."]}, "run_times": {"this_property": ["Our DFT code, r²SCAN single point with density of states (10 atoms, 252 k-points, 1,573-point k-mesh for the density of states): 29 s on 16 vCPUs (AMD EPYC)."]}}